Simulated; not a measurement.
{"formula": "LiY2Ti2O5S2", "space_group": "Immm", "property": "shifts of the vibrations at Γ with pressure", "method": {"name": "harmonic modes at Γ, from force constants by displacements in r²SCAN, in cells with 2% less and more volume, with the shape and atoms relaxed, in the same magnetic order", "program": "The DFT code, with our own scripts for the modes and their slopes", "known_error": "In our only test on a metal, Sb, the slope was nearly twice the measured one, while in 14 insulators without moments, half of 62 measured slopes, all under 10 cm⁻¹ per GPa, were met within 0.4."}, "notes": ["A Grüneisen parameter is −d ln ν/d ln V, and a slope is that times the frequency over the bulk modulus, both at zero pressure and 0 K.", "In our tests, two codes' Grüneisen parameters differed by up to 0.15 for lines above 170 cm⁻¹, and mostly by up to 0.4 for those from 90 to 150, and none under 90 was compared. For a line near 90 cm⁻¹ that pressure softens fast, they were −5.9 and −4.4.", "In our tests on 20 non-magnetic metals in r²SCAN, 1.5 times the k-points along each axis changed the highest line's Grüneisen parameter by 3% or less in 18, and by 10 and 14% in the other two.", "The k-points can move a metal's low modes far: in our tests a denser mesh raised one by half in one metal, and made a large imaginary one real in another.", "The remaining notes are on the crystal's structure and ground state.", "Without a U, r²SCAN can turn an insulating oxide or halide with moments into a metal."], "caution": "Some of these results are doubtful; see the notes after them.", "values": {"highest_mode_slope_cm-1_per_GPa": 7.2, "highest_mode_gruneisen_parameter": 1.69, "least_gruneisen_parameter_of_modes_from_50_cm-1": -4.8, "modes": [{"frequency_cm-1": 70, "symmetry": "B2g", "allowed_in": "Raman", "gruneisen_parameter": 0.5, "slope_cm-1_per_GPa": 0.2, "kinetic_energy_and_motion": "Y 52%, Ti 25%, O 15%"}, {"frequency_cm-1": 88, "symmetry": "B3u", "allowed_in": "infrared", "gruneisen_parameter": -4.8, "slope_cm-1_per_GPa": -3.1, "kinetic_energy_and_motion": "Li 84%"}, {"frequency_cm-1": 91, "symmetry": "B3g", "allowed_in": "Raman", "gruneisen_parameter": 0.9, "slope_cm-1_per_GPa": 0.6, "kinetic_energy_and_motion": "Y 68%"}, {"frequency_cm-1": 142, "symmetry": "Ag", "allowed_in": "Raman", "gruneisen_parameter": 4.0, "slope_cm-1_per_GPa": 4.2, "kinetic_energy_and_motion": "Y 83%"}, {"frequency_cm-1": 163, "symmetry": "B3u", "allowed_in": "infrared", "gruneisen_parameter": 1.7, "slope_cm-1_per_GPa": 2.0, "kinetic_energy_and_motion": "Ti 42%, Y 32%, O 18%"}, {"frequency_cm-1": 169, "symmetry": "B2g", "allowed_in": "Raman", "gruneisen_parameter": 1.8, "slope_cm-1_per_GPa": 2.3, "kinetic_energy_and_motion": "Ti 41%, Y 37%, O 19%"}, {"frequency_cm-1": 171, "symmetry": "B2u", "allowed_in": "infrared", "gruneisen_parameter": 1.24, "slope_cm-1_per_GPa": 1.6, "kinetic_energy_and_motion": "S 50%, Ti 26%, O 15%"}, {"frequency_cm-1": 183, "symmetry": "B1u", "allowed_in": "infrared", "gruneisen_parameter": 1.58, "slope_cm-1_per_GPa": 2.1, "kinetic_energy_and_motion": "Ti 48%, Y 41%"}, {"frequency_cm-1": 192, "symmetry": "B2u", "allowed_in": "infrared", "gruneisen_parameter": 2.27, "slope_cm-1_per_GPa": 3.2, "kinetic_energy_and_motion": "Y 51%, S 34%"}, {"frequency_cm-1": 209, "symmetry": "B3u", "allowed_in": "infrared", "gruneisen_parameter": 1.92, "slope_cm-1_per_GPa": 3.0, "kinetic_energy_and_motion": "S 75%, Y 24%"}, {"frequency_cm-1": 215, "symmetry": "B3g", "allowed_in": "Raman", "gruneisen_parameter": 1.34, "slope_cm-1_per_GPa": 2.1, "kinetic_energy_and_motion": "Ti 48%, O 25%, Y 19%"}, {"frequency_cm-1": 231, "symmetry": "B3g", "allowed_in": "Raman", "gruneisen_parameter": 2.35, "slope_cm-1_per_GPa": 4.0, "kinetic_energy_and_motion": "S 86%"}, {"frequency_cm-1": 233, "symmetry": "B1u", "allowed_in": "infrared", "gruneisen_parameter": 4.17, "slope_cm-1_per_GPa": 7.2, "kinetic_energy_and_motion": "S 62%, Y 16%"}, {"frequency_cm-1": 237, "symmetry": "B2g", "allowed_in": "Raman", "gruneisen_parameter": 2.01, "slope_cm-1_per_GPa": 3.5, "kinetic_energy_and_motion": "S 88%"}, {"frequency_cm-1": 249, "symmetry": "B3u", "allowed_in": "infrared", "gruneisen_parameter": -0.39, "slope_cm-1_per_GPa": -0.7, "kinetic_energy_and_motion": "O 93%"}, {"frequency_cm-1": 292, "symmetry": "Ag", "allowed_in": "Raman", "gruneisen_parameter": 1.33, "slope_cm-1_per_GPa": 2.9, "kinetic_energy_and_motion": "Ti 31%, O 29%, S 29%"}, {"frequency_cm-1": 294, "symmetry": "B1u", "allowed_in": "infrared", "gruneisen_parameter": 1.28, "slope_cm-1_per_GPa": 2.8, "kinetic_energy_and_motion": "O 95%"}, {"frequency_cm-1": 309, "symmetry": "Ag", "allowed_in": "Raman", "gruneisen_parameter": 1.1, "slope_cm-1_per_GPa": 2.5, "kinetic_energy_and_motion": "O 67%, S 29%"}, {"frequency_cm-1": 319, "symmetry": "B2u", "allowed_in": "infrared", "gruneisen_parameter": 1.02, "slope_cm-1_per_GPa": 2.4, "kinetic_energy_and_motion": "O 91%"}, {"frequency_cm-1": 338, "symmetry": "B2g", "allowed_in": "Raman", "gruneisen_parameter": 1.56, "slope_cm-1_per_GPa": 3.9, "kinetic_energy_and_motion": "O 71%, Ti 29%"}, {"frequency_cm-1": 340, "symmetry": "Ag", "allowed_in": "Raman", "gruneisen_parameter": 1.76, "slope_cm-1_per_GPa": 4.4, "kinetic_energy_and_motion": "S 36%, O 35%, Ti 28%"}, {"frequency_cm-1": 344, "symmetry": "B3g", "allowed_in": "Raman", "gruneisen_parameter": 1.18, "slope_cm-1_per_GPa": 3.0, "kinetic_energy_and_motion": "O 68%, Ti 31%"}, {"frequency_cm-1": 356, "symmetry": "B3u", "allowed_in": "infrared", "gruneisen_parameter": 1.27, "slope_cm-1_per_GPa": 3.3, "kinetic_energy_and_motion": "O 64%, Ti 29%"}, {"frequency_cm-1": 383, "symmetry": "B2u", "allowed_in": "infrared", "gruneisen_parameter": 0.57, "slope_cm-1_per_GPa": 1.6, "kinetic_energy_and_motion": "O 60%, Ti 34%"}, {"frequency_cm-1": 389, "symmetry": "B1u", "allowed_in": "infrared", "gruneisen_parameter": 1.49, "slope_cm-1_per_GPa": 4.3, "kinetic_energy_and_motion": "O 66%, S 21%"}, {"frequency_cm-1": 426, "symmetry": "B1u", "allowed_in": "infrared", "gruneisen_parameter": 1.74, "slope_cm-1_per_GPa": 5.5, "kinetic_energy_and_motion": "Li 83%; stretches Li–O"}, {"frequency_cm-1": 529, "symmetry": "Ag", "allowed_in": "Raman", "gruneisen_parameter": 0.51, "slope_cm-1_per_GPa": 2.0, "kinetic_energy_and_motion": "O 58%, Ti 39%"}, {"frequency_cm-1": 531, "symmetry": "B2g", "allowed_in": "Raman", "gruneisen_parameter": 2.32, "slope_cm-1_per_GPa": 9.1, "kinetic_energy_and_motion": "O 95%; stretches Ti–O"}, {"frequency_cm-1": 532, "symmetry": "B2u", "allowed_in": "infrared", "gruneisen_parameter": 1.19, "slope_cm-1_per_GPa": 4.7, "kinetic_energy_and_motion": "Li 84%, O 15%; stretches Li–O"}, {"frequency_cm-1": 534, "symmetry": "B3u", "allowed_in": "infrared", "gruneisen_parameter": 2.25, "slope_cm-1_per_GPa": 8.8, "kinetic_energy_and_motion": "O 95%; stretches Ti–O"}, {"frequency_cm-1": 561, "symmetry": "B1u", "allowed_in": "infrared", "gruneisen_parameter": 2.25, "slope_cm-1_per_GPa": 9.3, "kinetic_energy_and_motion": "O 98%; stretches Ti–O"}, {"frequency_cm-1": 573, "symmetry": "B3g", "allowed_in": "Raman", "gruneisen_parameter": 1.77, "slope_cm-1_per_GPa": 7.5, "kinetic_energy_and_motion": "O 93%; stretches Ti–O"}, {"frequency_cm-1": 579, "symmetry": "B2u", "allowed_in": "infrared", "gruneisen_parameter": 1.69, "slope_cm-1_per_GPa": 7.2, "kinetic_energy_and_motion": "O 94%; stretches Ti–O"}], "bulk_modulus_GPa": 136, "percent_change_of_axes_for_1_percent_of_volume": {"a": 0.31, "b": 0.22, "c": 0.47}}, "structure": {"cell": {"a": 3.839, "b": 3.929, "c": 22.213}, "sites": [["Li", "2a", 0, 0, 0], ["Y", "4j", 0.5, 0, 0.1642], ["Ti", "4j", 0.5, 0, 0.415], ["O", "2d", 0.5, 0, 0.5], ["O", "4i", 0, 0, 0.0925], ["O", "4i", 0, 0, 0.3978], ["S", "4j", 0.5, 0, 0.2957]], "relaxed_in": "r²SCAN", "starting_structure": "a measured one from the Crystallography Open Database"}, "ground_state": {"method": "r²SCAN", "program": "dft", "energy_above_hull_meV_per_atom": 46, "magnetic_order": "ferromagnetic", "kind_of_order_is_decided_in_this_method": false}, "notes_on_the_results": {"notes": ["If it's really a metal, free electrons largely hide the infrared lines.", "A separate calculation of its harmonic spectrum, by frozen waves, found no imaginary mode at its own wavevectors.", "The remaining notes are on the crystal's structure and ground state.", "The magnetic order is undecided, since the lowest states are too close to rank with confidence. DFT often gives a metal weak moments that the real one lacks, so this one's may not be real.", "The ground state's Fermi level lies about 0.8 eV above a gap of about 1.4 eV, with 1 electron between them for every 12 atoms."]}, "run_times": {"this_property": ["r²SCAN relaxation in a fixed cell, 6 runs (12 atoms, 640 k-points, spin-polarised): from 30 s (3 steps) to 60 s (6 steps) on 16 vCPUs (AMD EPYC), summing to 4.2 min.", "r²SCAN finite-difference Γ-point phonons with their ground state (12 atoms, 640 k-points, spin-polarised): 16 min on 16 vCPUs (Intel Xeon).", "r²SCAN finite-difference Γ-point phonons with their ground state, 2 runs (12 atoms, 640 k-points, spin-polarised): 2.5 min each on one H100 GPU.", "Together these used 5.3 vCPU-hours and 4.9 min of an H100."]}}